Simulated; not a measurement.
{"formula": "V2GaC", "space_group": "P6_3/mmc", "property": "Raman spectrum", "method": {"name": "harmonic modes at Γ, from force constants by perturbation theory in r²SCAN", "program": "The DFT code, with our own scripts for the modes and their symmetries", "known_error": "In our tests on 8 metals, half of 23 measured Raman lines were met within 2.1%, but three were 13 to 15% off."}, "notes": ["The lines' areas aren't calculated.", "The k-points can move a metal's low modes far: in our tests a denser mesh raised one by half in one metal, and made a large imaginary one real in another."], "caution": "Some of these results are doubtful; see the notes after them.", "structure": {"cell": {"a": 2.917, "c": 12.777}, "sites": [["V", "4f", "1/3", "2/3", 0.586], ["Ga", "2c", "1/3", "2/3", 0.25], ["C", "2a", 0, 0, 0]], "relaxed_in": "r²SCAN", "starting_structure": "a calculated one from the Materials Project"}, "values": {"lines_allowed_by_symmetry": 4, "strongest_line_cm-1": null, "strongest_line_percent_of_area": null, "strongest_line_efficiency_1e-9_per_cm_per_sr": null, "total_efficiency_1e-9_per_cm_per_sr": null, "lines": [{"frequency_cm-1": 100, "symmetry": "E2g", "kinetic_energy_and_motion": "Ga 99%"}, {"frequency_cm-1": 247, "symmetry": "E2g", "kinetic_energy_and_motion": "V 99%"}, {"frequency_cm-1": 260, "symmetry": "E1g", "kinetic_energy_and_motion": "V 100%"}, {"frequency_cm-1": 364, "symmetry": "A1g", "kinetic_energy_and_motion": "V 100%"}], "optical_modes_by_where_symmetry_allows_them": {"Raman": "A1g + E1g + 2E2g", "infrared": "2A2u + 2E1u", "neither Raman nor infrared": "2B1g + 2B2u + 2E2u"}}, "ground_state": {"method": "r²SCAN", "program": "dft", "energy_above_hull_meV_per_atom": 0, "magnetic_order": "none"}, "notes_on_the_results": {"notes": ["In r²SCAN the crystal has no gap, so any laser would be in resonance.", "A separate calculation of its harmonic spectrum, by frozen waves, found no imaginary mode at its own wavevectors."]}, "run_times": {"this_property": ["r²SCAN DFPT Γ-point phonons with their ground state (8 atoms, 1,156 k-points): 3.6 min on 16 vCPUs (AMD EPYC)."]}}